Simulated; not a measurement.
{"formula": "Ti2Mn", "space_group": "Cmcm", "property": "orbital make-up of the electronic states", "method": {"name": "r²SCAN, with Löwdin's projections of the states", "program": "our DFT code", "known_error": "In our tests on 61 crystals, our DFT code and VASP agreed within 0.05 eV on a centre and 1 point on a share nine times in ten, but another choice of orbitals often changes a share by 10 to 60% of itself, and typically moves a centre by 0.1 eV, or by 0.3 for an early metal's d and 0.7 for a metal's p."}, "notes": ["Our DFT code projects the states on free atoms' orbitals, made orthogonal by Löwdin's method, and our own script averages over energy, so counts and shares are approximate.", "A shell's centre is the mean energy of the middle 80% of its filled states, over all its element's atoms, and its marks are the means around their 10% and 90% points. Its count includes its share of the bonds, so a formally empty shell has one too.", "Energies are from the Fermi level, and states are counted down to −12 eV, or −17 for Ti 3d. A shell may have gaps between its marks, so its centre is a mean and needn't be a level. Weight in a distant band can pull a mark far out, and the centre too.", "Densities of states are of both spins, and are converged to about 5%, except beside narrow peaks and in dips. Those at the Fermi level are averaged over about 0.1 eV, so beside a steep edge they take in its tail.", "The rest of the states lies in shells that aren't named, such as most elements' outer s, or in no orbital, as between the atoms. Most metals' empty p shells aren't projected on, so their neighbours' counts and shares take in part of that weight."], "caution": "The crystal's structure or ground state is in some doubt; see the notes after the results.", "values": {"filled_shells": {"Ti 3d": {"electrons_per_atom": 3.0, "centre_eV": -1.54, "lower_mark_eV": -2.9, "upper_mark_eV": -0.4}, "Mn 3d": {"electrons_per_atom": 6.0, "centre_eV": -1.48, "lower_mark_eV": -2.7, "upper_mark_eV": -0.6}}, "states_at_the_fermi_level_per_eV_per_atom": 0.77, "mean_states_per_eV_per_atom_in_ranges_from_the_fermi_level": {"−1.5 to 0 eV": 1.57, "−0.3 to 0 eV": 0.86, "0 to 0.3 eV": 0.71, "0 to 1.5 eV": 0.88}, "shares_at_the_fermi_level_percent": {"Ti 3d": 56, "Mn 3d": 28, "the rest": 16}, "states_at_the_fermi_level_per_eV_per_atom_of_its_element": {"Ti 3d": 0.66, "Mn 3d": 0.65}}, "structure": {"cell": {"a": 3.022, "b": 13, "c": 4.443}, "sites": [["Ti", "4c", 0, 0.0747, 0.25], ["Ti", "4c", 0, 0.775, 0.25], ["Mn", "4c", 0, 0.4223, 0.25]], "relaxed_in": "r²SCAN", "starting_structure": "a calculated one from the Open Quantum Materials Database"}, "ground_state": {"method": "r²SCAN", "program": "our DFT code", "energy_above_hull_meV_per_atom": 19, "magnetic_order": "antiferromagnetic"}, "notes_on_the_results": {"notes": ["Within 1.5 eV of the Fermi level the density of states, per eV and atom and averaged over about 0.1 eV, is highest (2.10) at −0.85 eV. It stays above half of that from −2.73 to −0.33 eV, which reaches beyond those 1.5 eV. Within 1.5 eV of the Fermi level it is lowest (0.64) at +0.75 eV.", "The remaining notes are on the crystal's structure and ground state.", "DFT often gives a metal weak moments that the real one lacks, so this one's may not be real."]}, "run_times": {"this_property": ["Our DFT code, r²SCAN single point with density of states (12 atoms, 288 k-points, 1,650-point k-mesh for the density of states, spin-polarised): 56 s on 16 vCPUs (AMD EPYC)."]}}